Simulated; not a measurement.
{"formula": "BaNi2F6", "space_group": "P-31m", "property": "electric field gradients and quadrupole couplings", "method": {"name": "r²SCAN+U (U = 2.4 eV on Ni)", "program": "our DFT code", "known_error": "In our tests on 74 crystals, none a known magnet or with a U, 83 quadrupole couplings lay typically 10% from the measured ones, but small ones can be far off, and in four salts with nearly degenerate d orbitals Fe's Mössbauer splittings were mostly 1.6 to 3 times too large."}, "notes": ["The gradients are for atoms at rest. Vzz is the tensor's principal value of largest size. A coupling is the size of eQVzz/h, for the isotope's tabulated quadrupole moment Q (Stone, IAEA, INDC(NDS)-0833, 2021).", "The gradient at Ni is less sure than the known error says. In our repeats of gradients over 0.3 × 10²¹ V/m² that passed our other checks, our DFT code's and VASP's sizes differed by over a quarter at 17 of 48 sites of Ni and 12 of 44 of Ir, against 4% of all others.", "The gradients are those of the magnetic state, whose order, uneven filling of the orbitals or slight distortion can give a site a gradient or an asymmetry that the structure's symmetry forbids. Where it makes a site's atoms differ, the largest is given. An NQR line leaves out the hyperfine field of that order, which would split it.", "The remaining notes are on the crystal's structure and ground state.", "In our tests on five chlorides and bromides, the gap in r²SCAN with a U was up to 1.5 eV too narrow. We have tested no fluoride, whose gap may be several eV too narrow.", "r²SCAN+U can choose the wrong magnetic order, or give one to a crystal that really has none."], "caution": "The crystal's structure or ground state is in some doubt; see the notes after the results.", "values": {"sites": {"Ba": {"Vzz_1e21_V_per_m2": -9.69, "asymmetry": 0.0, "Vzz_axis": "along c", "isotope": "137Ba", "quadrupole_coupling_size_MHz": 55.3, "highest_NQR_line_MHz": 27.7}, "Ni": {"Vzz_1e21_V_per_m2": 0.46, "asymmetry": 0.0, "isotope": "61Ni", "quadrupole_coupling_size_MHz": 1.82, "highest_NQR_line_MHz": 0.91}, "F": {"Vzz_1e21_V_per_m2": -5.65, "asymmetry": 0.56}}}, "structure": {"cell": {"a": 5.306, "c": 5.609}, "sites": [["Ba", "1a", 0, 0, 0], ["Ni", "2d", "1/3", "2/3", 0.5], ["F", "6k", 0.3744, 0, 0.2998]], "relaxed_in": "r²SCAN+U (U = 2.4 eV on Ni)", "starting_structure": "a calculated one from the Alexandria database"}, "ground_state": {"method": "r²SCAN+U", "program": "our DFT code", "energy_above_hull_meV_per_atom": 28, "magnetic_order": "ferromagnetic", "kind_of_order_is_decided_in_this_method": false}, "notes_on_the_results": {"notes": ["The remaining notes are on the crystal's structure and ground state.", "The magnetic order is undecided, since the lowest states are too close to rank with confidence.", "The gap depends on the order: in r²SCAN+U and on the same k-points, another state, with opposed spins and no net moment, has a gap that is 0.09 eV wider."]}, "run_times": {"this_property": ["Our DFT code, r²SCAN+U single point with electric field gradients (9 atoms, 392 k-points, spin-polarised): 29 s on 4 vCPUs (AMD EPYC)."]}}